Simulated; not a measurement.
{"formula": "BaSrMgWO6", "space_group": "F-43m", "property": "large polarons", "method": {"name": "r²SCAN, by Fröhlich's model and Feynman's solution of it, from the band masses, the Born charges and the vibrations at Γ", "program": "dft", "known_error": "In our tests on six simple semiconductors and halides, the electrons' coupling lay within 20% of the value that follows from measurements in five (listed by Devreese, arXiv:cond-mat/0004497) and was half of it in CuCl (whose measured phonon we took from memory), and holes, edges of d or f bands and compounds of Pb, Bi or Po weren't tested."}, "notes": ["Spin–orbit coupling is left out. Where an edge is made of the levels of W, other than s levels, it can change that carrier's mass severalfold, and the other values change with the mass.", "Masses are in electron masses, at the polar phonons' energy from each band edge, and α is the Fröhlich coupling. The model leaves out short-range forces, which can trap a carrier whatever its α.", "The remaining notes are on the crystal's structure and ground state.", "In a wide-gap oxide of Ti, V, Nb, Ta, Mo or W, the gap in r²SCAN is typically 0 to 15% below the measured edge of absorption, by our tests."], "caution": "Some of these results are doubtful; see the notes after them.", "values": {"electron_frohlich_coupling": 3.58, "electron_polaron_binding_meV": 237, "electron_polaron_mass_m_e": 3.3, "hole_frohlich_coupling": 4.42, "hole_polaron_binding_meV": 296, "hole_polaron_mass_m_e": 6.7, "mean_longitudinal_polar_phonon_meV": 63}, "structure": {"cell": {"a": 8.017}, "sites": [["Ba", "4a", 0, 0, 0], ["Sr", "4b", 0.5, 0.5, 0.5], ["Mg", "4c", 0.25, 0.25, 0.25], ["W", "4d", 0.75, 0.75, 0.75], ["O", "24g", 0.5101, 0.25, 0.25]], "relaxed_in": "r²SCAN", "starting_structure": "a calculated one from the Materials Project"}, "ground_state": {"method": "r²SCAN", "program": "dft", "energy_above_hull_meV_per_atom": 11, "magnetic_order": "none"}, "notes_on_the_results": {"notes": ["ε∞ is 4.14 and ε₀ is 25.3, and 1/ε∞ − 1/ε₀, as a mean over directions, is 0.202. The longitudinal polar modes that screen most lie between 20 and 92 meV. One mean stands for them only roughly.", "Electrons, at X: the conductivity mass is 1.2, and α uses ⟨√m⟩² = 1.4. Summed over the polar modes, α is 3.58, and with a mean phonon of 63 meV the length √(ħ/2mω) is 6.7 Å. The polaron is bound by 237 meV, and its mass is 3.3. With the band's anisotropy, the coupling is taken to add to the polaron's mass as α = 4.23 would in a round band. By direction and band, the masses run from about 0.83 to 4.8 or more, so one mass stands for them only roughly.", "Holes, at Γ: the conductivity mass is 2.0, and α uses ⟨√m⟩² = 2.1, over 3 bands. Summed over the polar modes, α is 4.42, and with a mean phonon of 63 meV the length √(ħ/2mω) is 5.4 Å. The polaron is bound by 296 meV, and its mass is 6.7. The bands' mixing, which is left out, would make the polaron heavier. By direction and band, the masses run from about 1.1 to 13 or more, so one mass stands for them only roughly. So heavy a carrier, with so short a length, may really be a small polaron, which this model doesn't describe.", "The lowest vibration at Γ, at 13 cm⁻¹, is too near zero to tell whether the crystal would distort."]}, "run_times": {"this_property": ["r²SCAN DFPT Γ-point phonons, permittivity and Born charges with their ground state (10 atoms, 4×4×4 k-mesh, further k-points of its own for the field's response): 33 s on 4 vCPUs (AMD EPYC).", "r²SCAN single point with band energies, 2 runs (10 atoms, 4×4×4 k-mesh): 10 s (bands at 56 k-points) and 13 s (bands at 49 k-points) on 4 vCPUs (AMD EPYC).", "Together these used 3.7 vCPU-minutes."]}}